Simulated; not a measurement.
{"formula": "Ti2PdZn", "space_group": "I4/mmm", "property": "orbital make-up of the electronic states", "method": {"name": "r²SCAN, with Löwdin's projections of the states", "program": "our DFT code", "known_error": "In our tests on 61 crystals, our DFT code and VASP agreed within 0.05 eV on a centre and 1 point on a share nine times in ten, but another choice of orbitals often changes a share by 10 to 60% of itself, and typically moves a centre by 0.1 eV, or by 0.3 for an early metal's d and 0.7 for a metal's p."}, "notes": ["Our DFT code projects the states on free atoms' orbitals, made orthogonal by Löwdin's method, and our own script averages over energy, so counts and shares are approximate.", "A shell's centre is the mean energy of the middle 80% of its filled states, over all its element's atoms, and its marks are the means around their 10% and 90% points. Its count includes its share of the bonds, so a formally empty shell has one too.", "In our tests against measurement (in arXiv:1505.05245 and arXiv:2007.11150), r²SCAN put the d states of Zn and Cd 1.6 to 3.2 eV too high.", "Energies are from the Fermi level, and states are counted down to −12 eV, or −17 for Ti 3d and Zn 3d. A shell may have gaps between its marks, so its centre is a mean and needn't be a level. Weight in a distant band can pull a mark far out, and the centre too.", "Densities of states are of both spins, and are converged to about 5%, except beside narrow peaks and in dips. Those at the Fermi level are averaged over about 0.1 eV, so beside a steep edge they take in its tail.", "The rest of the states lies in shells that aren't named, such as most elements' outer s, or in no orbital, as between the atoms. Most metals' empty p shells aren't projected on, so their neighbours' counts and shares take in part of that weight.", "The remaining notes are on the crystal's structure and ground state.", "r²SCAN can give a metal moments that are too large, or that the real one lacks, and can choose the wrong order."], "values": {"filled_shells": {"Ti 3d": {"electrons_per_atom": 3.0, "centre_eV": -1.56, "lower_mark_eV": -4.3, "upper_mark_eV": -0.3}, "Pd 4d": {"electrons_per_atom": 9.3, "centre_eV": -3.7, "lower_mark_eV": -4.6, "upper_mark_eV": -2.2}, "Zn 3d": {"electrons_per_atom": 9.9, "centre_eV": -7.24, "lower_mark_eV": -7.3, "upper_mark_eV": -7.1}}, "states_at_the_fermi_level_per_eV_per_atom": 0.79, "mean_states_per_eV_per_atom_in_ranges_from_the_fermi_level": {"−1.5 to 0 eV": 0.89, "−0.3 to 0 eV": 0.81, "0 to 0.3 eV": 0.72, "0 to 1.5 eV": 0.84}, "shares_at_the_fermi_level_percent": {"Ti 3d": 68, "Pd 4d": 9, "Zn 3d": 1, "the rest": 22}, "states_at_the_fermi_level_per_eV_per_atom_of_its_element": {"Ti 3d": 1.07, "Pd 4d": 0.28, "Zn 3d": 0.021}}, "structure": {"cell": {"a": 3.931, "c": 7.992}, "sites": [["Ti", "4d", 0, 0.5, 0.25], ["Pd", "2a", 0, 0, 0], ["Zn", "2b", 0, 0, 0.5]], "relaxed_in": "r²SCAN", "starting_structure": "a calculated one from the Open Quantum Materials Database"}, "ground_state": {"method": "r²SCAN", "program": "our DFT code", "energy_above_hull_meV_per_atom": 50, "magnetic_order": "antiferromagnetic"}, "notes_on_the_results": {"notes": ["Within 1.5 eV of the Fermi level the density of states, per eV and atom and averaged over about 0.1 eV, is highest (1.23) at +0.65 eV. It stays above half of that from −1.63 to +1.33 eV, which reaches beyond those 1.5 eV. Within 1.5 eV of the Fermi level it is lowest (0.48) at +1.45 eV."]}, "run_times": {"this_property": ["Our DFT code, r²SCAN single point with density of states (8 atoms, 405 k-points, 2,601-point k-mesh for the density of states, spin-polarised): 17 s on 16 vCPUs (AMD EPYC)."]}}